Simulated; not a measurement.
{"formula": "ZrS2", "space_group": "P6_3mc", "property": "one free layer's structure and bands, and the energy to peel it off the crystal", "method": {"name": "r²SCAN+rVV10, with HSE06 for the gap that is marked so", "program": "dft", "known_error": "In our tests its exfoliation energies lay within the wide scatter of measurements for three crystals and 35% under the one measurement for a fourth, the gaps of 11 monolayers were on average a fifth narrower than tunnelling spectra give on a substrate (which itself narrows them), and the ionisation energies of three dichalcogenides were within 0.15 eV of the usual values on a substrate, so that with the narrow gaps their affinities came out 0.4 to 0.6 eV too large, while wide-gap BN's ionisation energy was 1.5 eV too small. Those tests were all without HSE06."}, "notes": ["The layer's values leave out spin–orbit coupling.", "The shortest contact between the crystal's layers is S–S.", "The layer was relaxed with about 14 Å of vacuum between its images, keeping its symmetry, and wasn't tested for distortions or unstable vibrations. Its cell is converged to about 0.3% by its stress, with any steps made between relaxations in fixed cells.", "The space group and the ground state are the bulk crystal's, as are the sizes of the errors in the later notes, though their warnings about the method hold for the layer too.", "The remaining notes are on the crystal's structure and ground state.", "The gap in r²SCAN+rVV10 is typically 20 to 30% too narrow, by our tests."], "caution": "Some of these results are doubtful; see the notes after them.", "structure": {"free_layer": {"layer_group_in_its_standard_setting": "p-3m1", "cell": {"a": 3.677, "b": 3.677, "gamma": 120.0}, "columns": ["element", "x", "y", "height_Å"], "atoms": [["Zr", 0.0, 0.0, 0.0], ["S", 0.6667, 0.3333, -1.441], ["S", 0.3333, 0.6667, 1.441]], "relaxed_in": "r²SCAN+rVV10"}, "bulk_crystal": {"cell": {"a": 3.677, "c": 11.854}, "sites": [["Zr", "2b", "1/3", "2/3", 0], ["S", "2a", 0, 0, 0.1216], ["S", "2b", "1/3", "2/3", 0.3785]], "relaxed_in": "r²SCAN+rVV10", "starting_structure": "a calculated one from the Open Quantum Materials Database"}}, "values": {"exfoliation_energy_meV_per_Å2": 16.8, "exfoliation_energy_meV_per_atom": 66, "layer_band_gap_eV": 1.53, "layer_gap_is_direct": false, "layer_least_direct_gap_eV": 2.02, "layer_valence_top_at": "Γ", "layer_conduction_bottom_at": "M", "layer_band_gap_hse06_eV": 2.03, "layer_ionisation_energy_eV": 6.79, "layer_electron_affinity_eV": 5.27, "layer_magnetic_order": "none", "layer_thickness_between_outermost_nuclei_Å": 2.88, "layer_strain_when_freed_percent": 0.0, "layer_spacing_in_the_crystal_Å": 5.93, "shortest_contact_between_layers_Å": 3.71}, "ground_state": {"method": "r²SCAN+rVV10", "program": "dft", "energy_above_hull_meV_per_atom": 0, "magnetic_order": "none"}, "notes_on_the_results": {"notes": ["Where the edges lie is less sure than the gap, since other valleys may come close.", "In HSE06, by the DFT code, at the same positions and without spin–orbit coupling, the layer's gap is 2.03 eV, indirect by 0.57 eV. The crystal's gap in HSE06 is 1.78 eV.", "The remaining notes are on the crystal's structure and ground state.", "The crystal's relaxation began in space group Cmc2_1 with 6 atoms in the primitive cell, and ended within 0.03 Å of the higher symmetry of space group P6_3mc."]}, "run_times": {"this_property": ["r²SCAN+rVV10 single point, 4 runs: from 6 s (3 atoms, 36 k-points, cell with vacuum) to 12 s (6 atoms, 108 k-points) on 4 vCPUs (AMD EPYC), summing to 34 s.", "r²SCAN+rVV10 relaxation in a fixed cell, 2 runs (3 atoms, 36 k-points, cell with vacuum): 6 s (2 steps) and 7 s (4 steps) on 4 vCPUs (AMD EPYC).", "r²SCAN+rVV10 single point with band energies, 2 runs (3 atoms, 36 k-points, cell with vacuum): 7 s (bands at 8 k-points) and 10 s (bands at 38 k-points) on 4 vCPUs (AMD EPYC).", "HSE06 single point with band energies, 2 runs (bands at 3 k-points): 11 s (3 atoms, 72 k-points, cell with vacuum) and 23 s (6 atoms, 128 k-points) on 16 vCPUs (AMD EPYC).", "Together these used 13 vCPU-minutes."]}}